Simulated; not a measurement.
{"formula": "YCo2NiB", "space_group": "P4/mmm", "property": "Bader charges", "method": {"name": "r²SCAN, with Bader's analysis of the density", "program": "our DFT code", "known_error": "In our tests on over 100 crystals, our DFT code's and VASP's mean charges of an element differed by 0.01 e in the median, and by about 0.3 e at most, in perchlorates, where our DFT code's match a calculation with all the electrons."}, "notes": ["A Bader charge is not an oxidation state: in a salt it's usually smaller, and in an alloy it also counts how the atoms share the space.", "Our own script averages the atoms' charges, and gives any maximum of the density on a bond between two like atoms of a non-metal or metalloid to those atoms.", "Electrons between the atoms, as in an electride, count as an atom's unless the density has a maximum there.", "The remaining notes are on the crystal's structure and ground state.", "r²SCAN puts the magnetic metals Cr, Fe and Co too low in energy beside many of their compounds, so one that has been made can seem unstable, most of all where that element is among its competing phases.", "r²SCAN can give a metal moments that are too large, or that the real one lacks, and can choose the wrong order."], "caution": "The crystal's structure or ground state is in some doubt; see the notes after the results.", "values": {"mean_charges_e": {"Y": 1.63, "Co": -0.27, "Ni": -0.41, "B": -0.68}, "mean_basin_volumes_Å3": {"Y": 13.4, "Co": 13.6, "Ni": 13.7, "B": 8.7}}, "structure": {"cell": {"a": 3.982, "c": 3.974}, "sites": [["Y", "1a", 0, 0, 0], ["Co", "2e", 0, 0.5, 0.5], ["Ni", "1c", 0.5, 0.5, 0], ["B", "1d", 0.5, 0.5, 0.5]], "relaxed_in": "r²SCAN", "starting_structure": "a calculated one from the Alexandria database"}, "ground_state": {"method": "r²SCAN", "program": "our DFT code", "energy_above_hull_meV_per_atom": 117, "magnetic_order": "antiferromagnetic"}, "notes_on_the_results": {"notes": ["The remaining notes are on the crystal's structure and ground state.", "In its magnetic order, a distortion strains the crystal by up to 1.6%, which is averaged out in the structure that is given."]}, "run_times": {"this_property": ["Our DFT code, r²SCAN single point with Bader charges (10 atoms, 9×9×9 k-mesh, spin-polarised): 42 s on 16 vCPUs (AMD EPYC)."]}}